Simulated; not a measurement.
{"formula": "Pb3CdCl8", "space_group": "C222", "property": "effective masses", "method": {"name": "r²SCAN+rVV10 without spin–orbit coupling or phonons, as the bare bands' conductivity masses, averaged over each edge's carriers at 300 K", "program": "The DFT code and BoltzTraP2 26.3.1", "known_error": "Without spin–orbit coupling, masses in compounds of Tl, Pb, Bi, Po or At can be far off, and in our tests on two lead chalcogenides were about four times the measured ones or more."}, "notes": ["A carrier's mass is the harmonic mean over directions.", "The distance to the next band is the least at one k-point, among the states within 0.1 eV of the edge.", "Spin–orbit coupling on its heavy atoms can change the masses markedly.", "Coordinates of k are in the reciprocal axes of the conventional cell.", "The remaining notes are on the crystal's structure and ground state.", "Without spin–orbit coupling, the gap in r²SCAN+rVV10 of a halide of Tl or Pb is typically about 10% too narrow.", "With spin–orbit coupling a gap in r²SCAN+rVV10 is usually too narrow, so it needn't be nearer the real one than the gap without."], "caution": "Some of these results are doubtful; see the notes after them.", "structure": {"cell": {"a": 7.905, "b": 11.919, "c": 8.231}, "sites": [["Pb", "2a", 0, 0, 0], ["Pb", "4k", 0.25, 0.25, 0.7451], ["Cd", "2d", 0, 0, 0.5], ["Cl", "4g", 0, 0.2426, 0], ["Cl", "4h", 0, 0.2209, 0.5], ["Cl", "8l", 0.2364, 0.007, 0.7295]], "relaxed_in": "r²SCAN+rVV10", "starting_structure": "a calculated one from the Alexandria database"}, "values": {"electron_mass_mₑ": 0.47, "electron_masses_by_direction_mₑ": {"along c": 0.33, "along a": 0.35, "along b": 1.9}, "electron_density_of_states_mass_mₑ": 0.81, "effective_density_of_conduction_states_at_300_K_per_cm3": 1.8e+19, "conduction_bottom_at": "Γ", "distance_to_the_next_conduction_band_eV": 0.13, "hole_mass_mₑ": 0.45, "hole_masses_by_direction_mₑ": {"along c": 0.29, "along a": 0.32, "along b": 18}, "hole_density_of_states_mass_mₑ": 0.95, "effective_density_of_valence_states_at_300_K_per_cm3": 2.3e+19, "valence_top_at": "Γ", "distance_to_the_next_valence_band_eV": 0.75}, "ground_state": {"method": "r²SCAN+rVV10", "program": "dft", "energy_above_hull_meV_per_atom": 94, "magnetic_order": "none"}, "notes_on_the_results": {"notes": ["With spin–orbit coupling the conduction bottom is at a point near k = (0, 0.92, 0), so the electrons' masses may differ from these."]}, "run_times": {"this_property": ["r²SCAN+rVV10 single point with band energies, 6 runs (12 atoms, 36 k-points): from 18 s (bands at 32 k-points) to 33 s (bands at 320 k-points) on 16 vCPUs (Intel Xeon), summing to 2.6 min.", "BoltzTraP2, band interpolation and Boltzmann transport (12 atoms, 4 bands, 629 irreducible k-points): 11 s on 4 vCPUs (Intel Xeon).", "Together these used 43 vCPU-minutes."]}}